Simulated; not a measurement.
{"formula": "Cu5Zn2Ga2", "space_group": "C2/m", "property": "surface energy and work function", "of": {"face": "(0 1 0)", "termination": "Cu5Zn2Ga2, with Cu5Zn2Ga2 at 2.03 Å beneath it as cut"}, "method": {"name": "r²SCAN on a slab", "program": "dft", "known_error": "In our r²SCAN tests, work functions were 0.2 eV too low on average and up to 0.7 (37 faces of 16 crystals), and five elements' mean surface energies within 21% of measurement; compounds' are untested."}, "notes": ["The surface stress is rough: in our test on one face of a metal, it went from 0.8 to 1.9 N/m with the mesh and the thickness.", "The cut breaks 17.1 Cu–Cu (2.52 to 2.88 Å), 13.7 Cu–Ga (2.41 to 2.57 Å), 13.7 Cu–Zn (2.67 to 2.81 Å) and 6.9 Zn–Ga (2.70 Å) bonds per nm², for the two new faces together.", "The slab is bare and stoichiometric. A learned potential (PET-OMat) chose its cut and starting positions, from which r²SCAN relaxed it. A reconstruction may have been missed, and no other thickness was tried."], "structure": {"cell": {"a": 12.305, "b": 4.056, "c": 4.969, "beta": 107.27}, "sites": [["Cu", "2a", 0, 0, 0], ["Cu", "4i", 0.2073, 0, 0.2888], ["Cu", "4i", 0.3893, 0, 0.066], ["Zn", "4i", 0.4146, 0, 0.6005], ["Ga", "4i", 0.1715, 0, 0.7576]], "relaxed_in": "r²SCAN", "starting_structure": "a calculated one from the Alexandria database", "slab": {"atoms": 54, "thickness_A": 12.2, "surface_cell": {"a": 4.97, "b": 11.82, "gamma": 83.6}}}, "values": {"surface_energy_J_per_m2": 1.22, "work_function_eV": 4.7, "tensile_surface_stress_averaged_over_directions_N_per_m": 1.8, "outer_atoms_move_out_from_slab_middle_A": {"Cu": {"least": -0.13, "greatest": 0.03}, "Ga": 0.16, "Zn": -0.03}}, "ground_state": {"method": "r²SCAN", "program": "dft", "energy_above_hull_meV_per_atom": 45, "magnetic_order": "none"}, "run_times": {"this_property": ["The learned potential PET-OMat, first guess at the structure, which DFT may not use (9 atoms): 16 s on 4 vCPUs (AMD EPYC).", "The learned potential PET-OMat, screening and relaxations of candidate slabs, 4 runs (at most 112 atoms): from 39 s (1 face) to 5.2 min (17 faces) on 16 vCPUs, summing to 7.8 min.", "r²SCAN relaxation in a fixed cell, 3 runs (54 atoms, cell with vacuum): from 8.8 min (32 k-points, 4 steps) to 21 min (32 k-points, 5 steps) on 16 vCPUs, summing to 42 min.", "r²SCAN single point, 6 runs: from 54 s (9 atoms, 1,792 k-points) to 13 min (54 atoms, 55 k-points, cell with vacuum) on 16 vCPUs, summing to 29 min.", "Together these used 21 vCPU-hours.", "These runs were for 3 cuts of its faces together."]}}